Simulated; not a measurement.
{"material": "amorphous Si₈₉Ca₁₁ oxide", "nominal_atomic_percent": {"Ca": 3.81, "O": 65.4, "Si": 30.8}, "how_its_cells_were_made": "The learned potential PET-MAD-S 1.6 cooled 6 melts of about 101 atoms (starting temperature 4100 to 4500 K) at 91 to 98 K/ps, with its pressure corrected to DFT's, to 45% of their starting temperature, and then to 300 K in a few ps. VASP, in r²SCAN+rVV10 without spin, then relaxed each glass's atoms and volume at 0 K. Springs kept the hot anions from pairing. So fast a quench leaves more disorder than a real glass has, and the composition may really crystallise or unmix.", "cell": "Number 2 of 6. One cell's values scatter about the glass's.", "atoms_in_the_cell": {"Ca": 4, "O": 66, "Si": 31}, "structure": {"method": "A learned potential's quench, last relaxed in r²SCAN+rVV10 by our DFT code.", "cubic_cell_side_angstrom": 11.208, "positions_angstrom": {"Ca": [[0.25, 5.77, 9.01], [3.97, 5.45, 7.63], [1.63, 2.6, 9.56], [5.76, 6.72, 10.72]], "O": [[10.3, 1.99, 6.18], [6.52, 4.52, 8.74], [9.14, 9.49, 1.34], [7.91, 3.82, 10.7], [0.05, 3.49, 8.22], [9.19, 8.24, 10.25], [8.94, 7.53, 5.64], [5.11, 1.54, 2.49], [1.31, 0.93, 5.08], [9.62, 9.77, 8.22], [2.6, 8.29, 2.29], [0.56, 9.69, 1.36], [0.94, 2.51, 1.39], [0.92, 7.78, 9.44], [2.62, 8.75, 7.69], [3.28, 1.13, 9.72], [5.45, 4.4, 0.07], [0.23, 7.54, 2.87], [5.8, 2.19, 9.77], [3.88, 6.12, 1.05], [4.28, 10.89, 0.86], [10.04, 5.48, 3.35], [3.8, 7.61, 5.66], [2.96, 3.71, 0.65], [2.79, 9.47, 10.27], [7.58, 9.6, 4.61], [7.29, 8.59, 8.35], [1.11, 9.76, 3.94], [5.37, 9.69, 9.78], [1.82, 5.51, 7.21], [0.78, 4.44, 10.75], [9.4, 7.01, 8.08], [4.69, 1.38, 7.49], [10.33, 1.1, 8.62], [7.99, 7.23, 3.27], [7.14, 7.81, 0.62], [10.29, 0.61, 1.8], [8.65, 3.05, 7.99], [1.19, 5.91, 4.63], [3.14, 10.24, 5.53], [10.79, 2.36, 3.66], [5.05, 7.26, 8.69], [7.48, 0.74, 3.39], [10.54, 5.45, 6.38], [9.75, 3.19, 1.36], [3.72, 3.53, 8.73], [5.39, 10.31, 3.3], [1.19, 5.1, 2.15], [2.98, 0.17, 3.15], [6.55, 3.28, 3.83], [6.49, 3.03, 6.55], [7.27, 2.42, 1.44], [9.51, 6.86, 1.16], [4.42, 2.71, 5.13], [5.09, 9.41, 7.11], [6.35, 7.41, 5.28], [1.08, 3.53, 5.51], [4.89, 5.28, 5.03], [0.92, 10.4, 8.71], [4.45, 4.22, 2.72], [4.58, 8.41, 0.65], [7.94, 5.26, 6.66], [4.79, 7.24, 3.17], [10.37, 10.79, 10.61], [7.88, 4.95, 1.91], [6.05, 0.54, 5.47]], "Si": [[3.93, 7.55, 1.84], [10.16, 2.46, 7.74], [4.41, 0.08, 2.41], [1.11, 8.84, 2.6], [8.25, 3.63, 1.06], [9.2, 6.29, 6.63], [4.22, 4.53, 1.17], [10.39, 10.44, 0.96], [1.37, 4.03, 0.94], [8.85, 6.14, 2.45], [4.22, 9.74, 10.93], [7.44, 3.95, 7.47], [6.63, 10.85, 4.25], [6.63, 1.99, 2.82], [5.06, 3.87, 4.18], [1.78, 9.04, 9.06], [2.13, 10.9, 4.45], [4.32, 2.03, 8.96], [3.63, 9.04, 6.5], [0.28, 2.19, 5.11], [7.73, 7.99, 4.67], [0.38, 5.98, 3.24], [4.93, 6.91, 4.74], [10.61, 10.78, 9.02], [6.39, 3.62, 10.13], [10.74, 2.12, 2.08], [5.67, 8.73, 8.47], [8.66, 8.13, 0.56], [0.9, 5.07, 6.0], [8.85, 8.44, 8.71], [5.41, 1.87, 6.17]]}}, "density": {"method": "The volume that VASP's r²SCAN+rVV10 gave after the learned potential's quench.", "known_error": "It was 4% from the measured density (root mean square) in 45 oxide glasses and dense films.", "g_per_cm3": 2.46}, "thermal_conductivity": {"method": "Calculated by the harmonic theory of Allen and Feldman, in r²SCAN+rVV10 without spin, by our plane-wave PAW DFT code. That relaxed the cell's atoms again at its volume, to 0.003 eV/Å, and found its force constants by perturbation theory, at 500 eV and Γ. They were interpolated to 4×4×4 wavevectors, with the long-ranged forces of the Born charges. A mode's diffusivity sums its couplings to the others by the heat flux, and we gave that sum's delta function a Gaussian's standard deviation of 1.4 meV, which is four spacings of the lower half of the modes. The modes have Bose–Einstein statistics, and the structure is frozen at every temperature. Anharmonicity, the long free paths of sound waves, any electrons' heat and a film's interfaces are left out.", "known_error": "It usually reads low, and it failed its check on films. For about 55 bulk oxide glasses at room temperature, it gave a median 0.8 of the measured value, and 0.65 to 1.1 for eight in ten. About a quarter of those were measured as diffusivities, which we multiplied by our own heat capacities. For 19 oxide and nitride films the median was 0.8 too, but that range was 0.5 to 1.6, and it predicted the changes between one laboratory's films no better than assuming none. In–Zn and In–Ga–Zn oxides read 0.45 to 0.75, and no oxide of Hf or Zr could be checked. Other temperatures are nearly unchecked, and the cold values can be much lower still, as Si₃N₄'s was at 100 K.", "at_300_k_w_per_m_k": 1.01, "along_x_y_and_z_at_300_k_w_per_m_k": [0.886, 1.09, 1.05], "by_temperature_w_per_m_k": {"100 K": 0.506, "150 K": 0.7, "200 K": 0.836, "250 K": 0.935, "300 K": 1.01, "400 K": 1.11, "500 K": 1.18, "600 K": 1.22}}, "dielectric_response": {"method": "Perturbation theory in r²SCAN+rVV10 by our DFT code, on a shifted 2×2×2 mesh, with the ions' part from the harmonic modes at Γ. One soft mode can dominate that part in a cell.", "known_error": "These weren't themselves checked against measurements. In 356 oxide cells both constants were a median 2% above those of a method in VASP, whose static constant erred by about 25% against measured oxides. That one was 1.6 to 1.8 times too high for five of nine films with much La or Zr, and only 0.4 to 0.6 of the four highest measured constants, those of Nb₂O₅, SrTa₂O₆, LaLuO₃ and a bismuth borate.", "electronic_dielectric_constant": 2.33, "static_dielectric_constant": 5.33, "mean_born_charges_e": {"Ca": 2.3, "O": -1.67, "Si": 3.26}}, "run_times": ["r²SCAN+rVV10 relaxation, perturbation theory with a field and Allen–Feldman sums in our DFT code (101 atoms): 444 s on 16 vCPUs (AMD EPYC)."]}